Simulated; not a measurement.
{"formula": "LaPrNd2O4Se3", "space_group": "Amm2", "property": "band gap", "method": {"name": "HSE06, without phonons or spin–orbit coupling", "program": "our DFT code", "known_error": "In our tests on six semiconductors with 4f electrons in the core, HSE06's gap was narrower than the measured one, mostly an edge of absorption, by 0.35 eV on average and by up to 0.6."}, "notes": ["HSE06's band edges were sought on its k-mesh, at points where the ground state's bands lie at or near their edges, and where its own levels pointed to a narrower gap. So a place that symmetry doesn't fix is usually taken from those bands, and is only rough.", "Real 4f levels can lie within the gap, and absorb light below it.", "Coordinates of k are in the reciprocal axes of the conventional cell.", "The remaining notes are on the crystal's structure and ground state.", "Pr and Nd are calculated as trivalent, with their 4f electrons held in the core, so those moments and levels are left out. Their PAW files are pslibrary's, regenerated with an added f projector that was set by agreement with VASP.", "Pr's filled 4f level can really lie above the anions' bands, and narrow the gap greatly. Pr₂O₃'s measured optical gap is 3.9 eV (quoted by Boust et al., arXiv:2110.00400), while in our test HSE06 gave 5.3 with Pr's 4f shell frozen."], "structure": {"cell": {"a": 8.499, "b": 4.046, "c": 13.09}, "sites": [["La", "2a", 0, 0, 0], ["Pr", "2b", 0.5, 0, 0.0185], ["Nd", "4c", 0.2368, 0, 0.6843], ["O", "2a", 0, 0, 0.5882], ["O", "2b", 0.5, 0, 0.6175], ["O", "4c", 0.2444, 0, 0.0906], ["Se", "2a", 0, 0, 0.3081], ["Se", "4c", 0.3535, 0, 0.3561]], "relaxed_in": "r²SCAN", "starting_structure": "a calculated one from the Open Quantum Materials Database"}, "values": {"band_gap_eV": 2.16, "gap_type": "indirect", "valence_top_at": "near k = (0.5, 0.38, 0.95)", "conduction_bottom_at": "zone-boundary point k = (0.5, 0, 0)", "least_direct_gap_eV": 2.23, "least_direct_gap_at": "zone-boundary point k = (0.5, 0, 0)"}, "ground_state": {"method": "r²SCAN", "program": "our DFT code", "energy_above_hull_meV_per_atom": 0, "band_gap_eV": 1.72, "magnetic_order_without_4f_moments": "none"}, "run_times": {"this_property": ["Our DFT code, HSE06 single point with band energies (11 atoms, 48 k-points, bands at 2 k-points): 1.8 min on 16 vCPUs (Intel Xeon)."]}}